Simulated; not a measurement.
{"defect": "interstitial H", "place": "3.0 Å into the amorphous La₂O₃ from interface 2, amorphous La₂O₃ over amorphous SiO₂", "stack": "amorphous La₂O₃ on amorphous SiO₂", "series": ["interstitial H in a stack of amorphous La₂O₃ on amorphous SiO₂, by its depth at interface 2, amorphous La₂O₃ over amorphous SiO₂"], "model": "The clean cell has 195 atoms and is 11.0 × 11.0 Å in the plane. It repeats 13 Å of amorphous La₂O₃ and 13 Å of amorphous SiO₂, with no vacuum. The periodic stack has 13 Å of amorphous La₂O₃ and 13 Å of amorphous SiO₂, with two abrupt interfaces and no hydrogen. Both glasses were melted and quenched together, with walls to keep their cations from mixing, on the learned potential NEP89, and then annealed on the learned potential PET-MAD, while a restraint kept the layers from polarising along the normal. This one was chosen from 8 that r²SCAN relaxed, by their energies, gaps, built-in fields and odd coordinations. r²SCAN aged it by keeping whichever of 280 local disturbances lowered it, and relaxed its atoms and its period at a fixed area. It is one model of many possible local structures.", "method": "Plane-wave PAW DFT in our DFT code, with waves that fade out about a cutoff of 510 eV and end at 561, the one k-point (¼, ¼, ¼) and 0.01 eV of Gaussian smearing. The meta-GGA r²SCAN and the screened hybrid HSE06 each relaxed all the atoms, at a fixed lattice. The learned potential PET-MAD, which knows no charge, relaxed 82 starts near this site and proposed 31 forms. Rough neutral single points, and then the relaxed states' orbitals, suggested which charges could be stable with the Fermi level between about -1.5 and 5.4 eV on HSE06's scale below. No charge past ±4 was tried, nor past ±2 in a cell that differs from the clean one only by an O atom or an added H. r²SCAN relaxed the likeliest forms, and some that were built by rule, with the charge +1, 0 or −1. In each charge that it held, it also relaxed any new form among the lowest two that another learned potential found from those forms and 32 or more distortions. That search had two rounds, whose starts and forms are counted together, repeats included. The second had more and other distortions, and handed up to twice as many forms to r²SCAN. HSE06 relaxed the lowest of them and further starts, with the charge +1, 0 or −1. Each charge's lowest state was then solved again, in every functional, with a free spin and a search for lower electronic states. A charge counts only if it stays at the defect. Its periodic images are removed by this study's own solution of Komsa and Pasquarello's model, with a Gaussian charge and a fitted dipole between layers of calculated permittivity, lined up at the far atoms. As a check, HSE06 relaxed each state again in a cell of twice the area, without that search. A layer's band edges are calculated apart, in the same functional on a k-mesh, and lined up by the potential at its inner atoms. They are the bulk material's, and lack a thin layer's confinement, though a monolayer's are those of the lone sheet. A crystal's have r²SCAN's shift from spin–orbit coupling, which nothing else has, and a glass's lie in the tails of its bands. No energy has vibrations or temperature.", "known_errors": "Against 10 measured levels of dangling bonds at Si and SiC under SiO₂, HSE06 was 0.58 eV off on average (28% of the gap). That failed our check, as it did no better between like cases than predicting no change. On Si its +1/0 levels were on average 0.31 eV too low (28%), and its 0/−1 levels 0.13 eV too high (12%). On SiC those of a C adatom over a second-layer C, which may not be the measured centre, were 2.01 eV too high (62%). Against 46 measured levels of main-group defects in bulk crystals, placed in the middle of such stacks' channels, HSE06 gave a value for 43, and was 0.13 eV off on average (7% of the gap). That missed our marks, but beat predicting no change between like cases. Against 24 measured levels of transition metals placed likewise, HSE06 was 0.18 eV off on average (13% of the gap). That passed our check. Against 9 measured levels in insulators, which are less surely assigned, HSE06 gave a value for 7, and was 0.54 eV off on average (8% of the insulator's calculated gap), mostly too low. That missed our marks, but beat predicting no change between like cases. Against 36 measured valence offsets at insulators, HSE06 was 0.73 eV off on average (36% of their size), mostly too low. That missed our marks, but beat predicting no change between like cases. HSE06's isotropic hyperfine couplings were a median of 22% from 9 measured ones. That missed our marks, but beat predicting no change between like cases. A 4×4 k-mesh moved r²SCAN's formation energies of seven defects by up to 0.03 eV (about 1%) in a stack on Si that is 12 Å wide, and a Si vacancy's by 0.18 eV (about 5%) in one of 11 Å. The search for forms had one round unless the method says two, and it can miss a lower one, above all in a glass. After one round, a harder search put some charge over 0.1 eV lower in r²SCAN in 18 of 70 random defects, by 0.55 eV on average (19% of those formation energies) and up to 1.3. After two, a third round did so in 8 of 50 others, by 0.47 eV on average (23% of those formation energies) and up to 1.0. A state with fewer than two unpaired electrons had our DFT code's light search for lower electronic states, and its standard one lowered none of 180 such states. In 139 defects, VASP's r²SCAN levels on the same structures differed by 0.02 eV on average (0.8% of the first layer's HSE06 gap).", "notes": ["In HSE06's charge 0 the H is no atom or hydride, but still a proton on an anion, and each electron beyond charge +1 lies on the stack's own atoms beside it.", "In HSE06's charge 0 the atoms that have moved or rebonded reach nearly or right across the cell, so that form may need its own periodic images. ", "In charge +1 it lies 1.5 Å into the amorphous La₂O₃ from interface 2, amorphous La₂O₃ over amorphous SiO₂.", "In charge −1 it lies 1.1 Å into the amorphous La₂O₃ from interface 2, amorphous La₂O₃ over amorphous SiO₂.", "At a level outside the gap of amorphous La₂O₃, one of the two charges would in time give its carrier to those bands. It stays at the defect here, since this thin cell's gap is wider or its own atoms hold it."], "conventions": "Edges, levels and orbitals count from each functional's own valence edge of amorphous La₂O₃, where that layer comes nearest to the defect. A formation energy has the Fermi level there, and exchanges atoms with H₂ molecules. Atoms keep their numbers in the clean stack. The near atoms' places count from the defect's centre, with z across the layers. Each is at its periodic image nearest that, so a bond may cross the cell's edge. An IAO charge is an atom's charge in our DFT code's intrinsic atomic orbitals. A distortion includes any shift of whole layers against each other, which so small a cell can exaggerate.", "band_edges_eV": {"HSE06": {"amorphous La₂O₃": {"valence": 0.0, "conduction": 4.72}, "amorphous SiO₂": {"valence": -2.11, "conduction": 5.36}}, "HISS": {"amorphous La₂O₃": {"valence": 0.0, "conduction": 5.35}, "amorphous SiO₂": {"valence": -2.41, "conduction": 6.14}}, "TASK": {"amorphous La₂O₃": {"valence": 0.0, "conduction": 4.85}, "amorphous SiO₂": {"valence": -2.18, "conduction": 6.32}}, "r²SCAN": {"amorphous La₂O₃": {"valence": 0.0, "conduction": 3.73}, "amorphous SiO₂": {"valence": -1.99, "conduction": 4.37}}}, "lowest held charges as the Fermi level rises through the gap of amorphous La₂O₃": {"HSE06": ["+1", "−1"], "HISS": ["+1", "−1"], "TASK": ["+1", "−1"], "r²SCAN": ["+1", "−1"]}, "charge_transition_levels": [{"charges": "+1/0", "eV": {"HSE06": 4.8, "HISS": 5.36, "TASK": 4.9, "r²SCAN": 4.14}, "against amorphous La₂O₃": {"over the conduction edge": ["HSE06", "HISS", "TASK", "r²SCAN"]}, "in_HSE06": {"both_charges_can_be_the_lowest": false, "mass_weighted_distortion_angstrom_root_u": 19.4, "note": "The two charges differ in their bonds, so the distortion and any relaxation energy include that rebonding, which may have a barrier.", "from the edges of amorphous La₂O₃, eV": {"over_valence": 4.8, "under_conduction": -0.08}, "from the edges of amorphous SiO₂, eV": {"over_valence": 6.91, "under_conduction": 0.56}, "at the fixed atoms of charge 0": {"vertical_level_eV": 2.78, "relaxation_energy_eV": 2.02}}}, {"charges": "+1/−1", "eV": {"HSE06": 3.19, "HISS": 3.7, "TASK": 2.58, "r²SCAN": 2.42}, "against amorphous La₂O₃": {"in the gap": ["HSE06", "HISS", "TASK", "r²SCAN"]}, "in_HSE06": {"both_charges_can_be_the_lowest": true, "mass_weighted_distortion_angstrom_root_u": 12.2, "note": "The two charges differ in their bonds, so the distortion and any relaxation energy include that rebonding, which may have a barrier.", "from the edges of amorphous La₂O₃, eV": {"over_valence": 3.19, "under_conduction": 1.53}, "from the edges of amorphous SiO₂, eV": {"over_valence": 5.3, "under_conduction": 2.17}, "eV in a cell of twice the area": 3.16}}, {"charges": "0/−1", "eV": {"HSE06": 1.58, "HISS": 2.03, "TASK": 0.26, "r²SCAN": 0.7}, "against amorphous La₂O₃": {"in the gap": ["HSE06", "HISS", "TASK", "r²SCAN"]}, "in_HSE06": {"both_charges_can_be_the_lowest": false, "mass_weighted_distortion_angstrom_root_u": 19.5, "note": "The two charges differ in their bonds, so the distortion and any relaxation energy include that rebonding, which may have a barrier.", "from the edges of amorphous La₂O₃, eV": {"over_valence": 1.58, "under_conduction": 3.15}, "from the edges of amorphous SiO₂, eV": {"over_valence": 3.69, "under_conduction": 3.78}, "at the fixed atoms of charge −1": {"vertical_level_eV": -0.2, "relaxation_energy_eV": 1.78}}}], "U = E(q+1) + E(q−1) − 2E(q), in eV, by q": {"0": {"HSE06": -3.22, "HISS": -3.32, "TASK": -4.64, "r²SCAN": -3.45}}, "charge_states": [{"charge": "+1", "formation_energy_eV": {"HSE06": -3.41, "HISS": -3.97, "r²SCAN": -2.62}, "in_HSE06": {"net_spin_moment_mu_B": 0, "atoms": [{"atom": "H196", "bonds_angstrom": {"O137": 0.968, "La6": 2.775}, "bond_angles_degrees": [90.2], "iao_charge": 0.36}], "new_bonds_angstrom": {"La6–O176": 2.72, "La6–H196": 2.78, "O137–H196": 0.97}, "largest_move_of_a_host_atom_angstrom": {"within 5 Å": 0.42, "beyond": 0.17}, "included_correction_for_periodic_images_eV": 0.02, "near_atoms_angstrom": {"O56": [-0.32, -0.54, -0.1], "La10": [1.5, -1.83, 0.51], "La30": [-0.28, -0.65, -2.52], "La14": [1.13, 2.4, 0.36], "La8": [-0.36, 0.1, 2.86], "La22": [-2.54, -1.34, 0.35], "O66": [-0.59, 2.22, 1.9], "O51": [1.16, 1.75, -2.13], "O86": [1.39, -2.07, -1.88], "O132": [-2.48, 0.21, 2.09], "O176": [-1.49, 1.97, -2.14], "O195": [-1.23, -2.69, 1.83], "O189": [-2.66, -1.03, -2.15], "O178": [1.37, -1.7, 3.0], "Si108": [-0.14, 2.35, -2.95], "La13": [-3.01, 2.46, 1.27], "H196": [-2.41, -3.71, -1.46], "O137": [-2.92, -3.98, -0.69], "La6": [-2.09, 4.63, -2.2]}}, "change of HSE06's formation energy in a cell of twice the area, eV": 0.02, "higher_forms_without_the_electronic_search": {"r²SCAN": [{"eV_higher": 0.42, "net_spin_moment_mu_B": 0, "new_bonds_angstrom": {"O57–H196": 0.97}}, {"eV_higher": 0.9, "net_spin_moment_mu_B": 0, "new_bonds_angstrom": {"La6–O176": 2.87, "O53–H196": 0.98}}, {"eV_higher": 1.55, "net_spin_moment_mu_B": 0, "new_bonds_angstrom": {"O189–H196": 1.01}, "broken_bonds_angstrom": {"La26–O189": 3.8}}]}}, {"charge": "0", "formation_energy_eV": {"HSE06": 1.39, "HISS": 1.39, "r²SCAN": 1.52}, "in_HSE06": {"net_spin_moment_mu_B": 1, "atoms": [{"atom": "H196", "bonds_angstrom": {"O56": 0.991}, "iao_charge": 0.3}, {"atom": "La30", "bonds_angstrom": {"O86": 2.26, "O57": 2.263, "O189": 2.425, "O176": 2.619, "O174": 2.711, "O83": 2.722}, "iao_charge": 1.06, "iao_charge_in_the_clean_stack": 1.19}, {"atom": "La10", "bonds_angstrom": {"O87": 2.269, "O86": 2.366, "O56": 2.397, "O75": 2.507, "O178": 2.526, "O195": 2.623}, "iao_charge": 0.99, "iao_charge_in_the_clean_stack": 1.1}, {"atom": "O81", "bonds_angstrom": {"La14": 2.309, "La33": 2.359, "La23": 2.368, "La2": 2.427}, "bond_angles_degrees": [95.5, 102.2, 103.9, 104.2, 110.7, 133.6], "iao_charge": -0.65, "iao_charge_in_the_clean_stack": -0.73}, {"atom": "La22", "bonds_angstrom": {"O58": 2.381, "O195": 2.385, "O132": 2.396, "O189": 2.467, "O128": 2.517, "O137": 2.824}, "iao_charge": 1.01, "iao_charge_in_the_clean_stack": 1.11}, {"atom": "O56", "bonds_angstrom": {"H196": 0.991, "La10": 2.397, "La14": 2.408, "La8": 2.522}, "bond_angles_degrees": [89.2, 99.0, 99.8, 103.0, 106.4, 152.1], "iao_charge": -0.71, "iao_charge_in_the_clean_stack": -0.73}, {"atom": "O51", "bonds_angstrom": {"Si108": 1.646, "La9": 2.478, "La14": 2.593}, "bond_angles_degrees": [115.7, 120.2, 121.7], "iao_charge": -0.88, "iao_charge_in_the_clean_stack": -0.85}, {"atom": "La33", "bonds_angstrom": {"O128": 2.293, "O73": 2.313, "O81": 2.359, "O75": 2.455, "O58": 2.707, "O193": 2.777}, "iao_charge": 1.1, "iao_charge_in_the_clean_stack": 1.1}], "new_bonds_angstrom": {"La2–O81": 2.43, "La13–O76": 3.13, "La14–O56": 2.41, "La28–O41": 2.9, "O56–H196": 0.99}, "broken_bonds_angstrom": {"La10–O81": 4.56, "La22–O56": 3.85, "La30–O51": 3.4, "La30–O56": 3.79, "La33–O41": 3.81}, "largest_move_of_a_host_atom_angstrom": {"within 5 Å": 1.42, "beyond": 0.88}, "hirshfeld_spins": {"La30": 0.26, "La22": 0.22, "La10": 0.16, "H196": 0.09}, "hyperfine_couplings_MHz": [{"atom": "La22", "isotope": "La-139", "isotropic": 335.9, "principal_values": [299.0, 306.4, 402.3]}, {"atom": "La30", "isotope": "La-139", "isotropic": 332.2, "principal_values": [310.3, 314.6, 371.7]}, {"atom": "La10", "isotope": "La-139", "isotropic": 146.9, "principal_values": [139.5, 145.6, 155.5]}, {"atom": "O56", "isotope": "O-17", "isotropic": -61.5, "principal_values": [-82.1, -51.4, -51.2]}], "localised_orbitals": [{"eV": 3.29, "spin": "up", "filling": 1.0, "share_on_the_near_atoms": 0.9, "largest_shares": {"H196": 0.29, "La30": 0.16, "La22": 0.14, "La10": 0.08}}], "included_correction_for_periodic_images_eV": 0.0, "near_atoms_angstrom": {"H196": [0.0, 0.0, 0.0], "O56": [0.75, 0.13, 0.63], "La10": [1.29, -2.19, 0.41], "La14": [1.33, 2.47, 0.53], "La8": [-0.37, 0.07, 2.88], "La30": [-0.5, -0.78, -2.83], "O86": [1.24, -1.92, -1.94], "O176": [-1.49, 1.53, -2.1], "O66": [-0.47, 2.21, 2.03], "O132": [-2.42, 0.17, 1.95], "La22": [-2.71, -1.51, 0.27], "O51": [1.13, 2.1, -2.03], "O195": [-1.02, -2.53, 1.61], "Si108": [-0.29, 2.33, -2.83], "O189": [-2.8, -1.14, -2.16], "O178": [1.54, -1.79, 2.89], "La13": [-2.78, 2.51, 1.17], "O81": [3.48, 1.77, 0.97], "O128": [-4.14, 0.53, -0.1], "O75": [3.61, -2.13, -0.54], "O174": [-0.16, 1.48, -4.29], "O87": [0.94, -4.43, 0.3], "O83": [1.76, -0.22, -4.25], "La33": [4.72, -0.15, 0.39], "La9": [3.27, 2.04, -3.28], "O57": [-0.79, -2.35, -4.43], "O193": [4.63, 1.8, -1.58], "O137": [-3.15, -4.21, -0.42], "O58": [-4.77, -2.25, 1.22], "O73": [4.76, -0.04, 2.7], "La23": [4.02, 2.13, 3.25], "La2": [4.88, 3.56, 0.12]}}, "higher_forms_without_the_electronic_search": {"r²SCAN": [{"eV_higher": 0.42, "net_spin_moment_mu_B": 1, "new_bonds_angstrom": {"La9–H196": 2.34, "La21–H196": 2.3, "La33–O170": 3.03, "La33–H196": 2.5}}]}}, {"charge": "−1", "formation_energy_eV": {"HSE06": 2.97, "HISS": 3.42, "r²SCAN": 2.22}, "in_HSE06": {"net_spin_moment_mu_B": 0, "atoms": [{"atom": "H196", "bonds_angstrom": {"La21": 2.267, "La9": 2.292, "La33": 2.531}, "bond_angles_degrees": [110.0, 115.0, 120.5], "iao_charge": -0.25}, {"atom": "La33", "bonds_angstrom": {"O73": 2.359, "O128": 2.399, "O75": 2.414, "O81": 2.442, "O193": 2.5, "H196": 2.531, "O41": 3.107}, "iao_charge": 1.08, "iao_charge_in_the_clean_stack": 1.1}, {"atom": "O58", "bonds_angstrom": {"La29": 2.367, "La18": 2.428, "La22": 2.525, "La11": 2.642}, "bond_angles_degrees": [88.9, 90.6, 93.7, 97.5, 145.1, 161.6], "iao_charge": -0.73, "iao_charge_in_the_clean_stack": -0.74}], "new_bonds_angstrom": {"La9–H196": 2.29, "La21–H196": 2.27, "La33–H196": 2.53}, "broken_bonds_angstrom": {"La33–O58": 3.37}, "largest_move_of_a_host_atom_angstrom": {"within 5 Å": 0.3, "beyond": 0.22}, "localised_orbitals": [{"eV": 0.11, "spin": "both", "filling": 1.0, "share_on_the_near_atoms": 0.69, "largest_shares": {"H196": 0.36, "O75": 0.08, "O73": 0.07, "O81": 0.07}}], "included_correction_for_periodic_images_eV": 0.03, "near_atoms_angstrom": {"O56": [-0.22, -0.48, -0.05], "La10": [1.52, -1.95, 0.5], "La30": [-0.15, -0.58, -2.51], "La14": [1.12, 2.43, 0.29], "La8": [-0.27, 0.09, 2.7], "La22": [-2.46, -1.38, 0.28], "O81": [2.56, 0.93, 1.12], "O66": [-0.58, 2.23, 1.86], "O51": [1.13, 1.91, -2.17], "O132": [-2.4, 0.17, 2.04], "O86": [1.4, -2.15, -1.85], "O176": [-1.46, 1.83, -2.15], "O195": [-1.05, -2.61, 1.76], "O189": [-2.53, -1.05, -2.17], "H196": [3.23, 0.04, -1.89], "O178": [1.48, -1.72, 3.01], "Si108": [-0.21, 2.45, -2.97], "O128": [-3.99, 0.56, -0.13], "La13": [-3.01, 2.43, 1.27], "O75": [3.82, -2.05, -0.41], "La33": [4.67, 0.13, 0.19], "La21": [3.32, -2.03, -2.81], "La9": [3.32, 1.9, -3.22], "O58": [-4.46, -2.35, 1.48], "La11": [-4.14, -0.53, 3.37], "O193": [4.75, 2.01, -1.46], "O73": [4.85, 0.02, 2.54], "La29": [-5.26, -3.47, -0.44], "O41": [5.46, 2.78, 1.61], "La18": [-5.2, -3.97, 3.13]}}, "change of HSE06's formation energy in a cell of twice the area, eV": -0.05, "higher_forms_without_the_electronic_search": {"HSE06": [{"eV_higher": 0.11, "net_spin_moment_mu_B": 0, "new_bonds_angstrom": {"La2–H196": 2.4, "La6–H196": 2.51, "La29–H196": 2.33}}], "r²SCAN": [{"eV_higher": 0.13, "net_spin_moment_mu_B": 0, "new_bonds_angstrom": {"La2–H196": 2.43, "La6–H196": 2.5, "La29–H196": 2.34}}, {"eV_higher": 0.3, "net_spin_moment_mu_B": 0, "new_bonds_angstrom": {"La2–O81": 2.29, "La10–O195": 2.63, "La10–H196": 2.44, "La13–O76": 2.96, "La14–O56": 2.33, "La22–H196": 2.38, "La28–O41": 2.67, "La30–H196": 2.35, "La35–O178": 2.72}, "broken_bonds_angstrom": {"La8–O178": 3.47, "La10–O81": 4.69, "La14–O76": 3.42, "La19–O168": 3.36, "La22–O56": 4.64, "La30–O51": 3.25, "La30–O56": 4.66, "La33–O41": 4.02}}, {"eV_higher": 1.27, "net_spin_moment_mu_B": 0, "new_bonds_angstrom": {"La22–H196": 2.33, "La29–H196": 2.22, "Si122–H196": 1.65}, "broken_bonds_angstrom": {"La22–O137": 3.49}}]}}], "agreement_of_the_functionals": {"formation_energies_of_one_sign": "3 of 3"}, "run_times": ["r²SCAN relaxation in our DFT code, 26 runs (195 to 196 atoms): 94 to 950 s each on 16 vCPUs (AMD EPYC, AMD EPYC 9755, Intel Xeon).", "search of the defect's forms with the learned potential PET-MAD, 2 runs (196 atoms): 319 to 386 s each on 16 vCPUs (AMD EPYC).", "r²SCAN single point with a search for lower states in our DFT code, 5 runs (195 to 196 atoms): 114 to 310 s each on 16 vCPUs (AMD EPYC, AMD EPYC 9755, Intel Xeon).", "r²SCAN rough single points on the proposed forms in our DFT code, 5 runs (196 atoms): 76 to 173 s each on 16 vCPUs (AMD EPYC, Intel Xeon 6975P-C).", "relaxations with a learned potential, and not DFT, 6 runs (196 atoms): 4 to 18 s each on one shared H100.", "HSE06 relaxation in our DFT code, 5 runs (195 to 196 atoms): 438 to 1,191 s each on 16 vCPUs (AMD EPYC, Intel Xeon).", "HSE06 single point with a search for lower states in our DFT code (195 atoms): 28 s on one H200.", "HSE06 single point with a search for lower states in our DFT code, 3 runs (196 atoms): 487 to 706 s each on 32 vCPUs (AMD EPYC).", "HISS single point with a search for lower states in our DFT code, 3 runs (196 atoms): 43 to 46 s each on one H100.", "HISS single point with a search for lower states in our DFT code (195 atoms): 43 s on one H200.", "TASK single point with a search for lower states in our DFT code, 4 runs (195 to 196 atoms): 116 to 363 s each on 16 vCPUs (AMD EPYC, Intel Xeon 6975P-C).", "HSE06 single point with a search for lower states in our DFT code, 2 runs (196 atoms): 30 to 93 s each on one H100.", "HSE06 relaxation in our DFT code, 4 runs (390 to 391 atoms): 36 to 107 s each on one H100."]}